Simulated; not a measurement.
{"formula": "La2Si2O7", "space_group": "P2_1/c", "property": "core-level binding energy in X-ray photoemission", "of": {"line": "O 1s"}, "method": {"name": "HSE06 without the valence electrons' spin–orbit coupling, with a core electron taken out of one atom in a supercell of 88 atoms, and the valence electrons relaxed (ΔSCF)", "program": "dft", "known_error": "In our tests without moments, this calculation in HSE06 missed 25 measured lines of B to Ti by 0.45 eV on average, mostly on the low side."}, "notes": ["The hole leaves the supercell charged. The DFT code adds 0.57 eV for its periodic images, with the electrons' permittivity of 3.2 that it gives in r²SCAN.", "Counted from the valence band's top, an energy tells as much of that top as of the atom's charge, and a spectrum that is counted from the Fermi level would lie higher.", "The sites of O are numbered as the structure lists them, and a value without a site is the mean over its atoms.", "The energies are the calculation's own, with no measured line to set their scale. In the supercell, the DFT code's search for a lower state of the electrons was off. Satellites, vibrations and surfaces are left out.", "The remaining notes are on the crystal's structure and ground state.", "The gap in r²SCAN is typically 20 to 30% too narrow, by our tests."], "caution": "The crystal's structure or ground state is in some doubt; see the notes after the results.", "values": {"binding_energy_from_the_valence_band_top_eV": 526.83, "binding_energy_from_the_valence_band_top_by_site_eV": {"O1": 526.77, "O2": 526.52, "O3": 526.52, "O4": 526.66, "O5": 526.6, "O6": 527.88, "O7": 526.87}, "counted_from": "the valence band's top"}, "structure": {"cell": {"a": 5.444, "b": 8.794, "c": 14.23, "beta": 112.09}, "sites": [["La", "4e", 0.0201, 0.189, 0.2673], ["La", "4e", 0.346, 0.1097, 0.5891], ["Si", "4e", 0.2945, 0.7431, 0.028], ["Si", "4e", 0.4113, 0.5094, 0.6795], ["O", "4e", 0.0754, 0.6529, 0.0598], ["O", "4e", 0.2277, 0.7339, 0.9077], ["O", "4e", 0.2462, 0.5856, 0.7417], ["O", "4e", 0.2738, 0.035, 0.7538], ["O", "4e", 0.3345, 0.1683, 0.1734], ["O", "4e", 0.3315, 0.5821, 0.5668], ["O", "4e", 0.4294, 0.1445, 0.4208]], "relaxed_in": "r²SCAN", "starting_structure": "a calculated one from the Materials Project"}, "ground_state": {"method": "r²SCAN", "program": "dft", "energy_above_hull_meV_per_atom": 5, "magnetic_order": "none"}, "notes_on_the_results": {"notes": ["The same calculation in plain r²SCAN gives a mean of 528.28 eV. Part of that difference is the core's own, and alike in all of the element's crystals.", "The remaining notes are on the crystal's structure and ground state.", "The crystal lies 5 meV per atom above another structure of this formula, in space group P4_1."]}, "run_times": {"this_property": ["HSE06 single point (44 atoms, 6 k-points): 33 s on 16 vCPUs (AMD EPYC).", "r²SCAN DFPT permittivity and Born charges with their ground state (44 atoms, 20 k-points, further k-points of its own for the field's response): 27 s on 16 vCPUs (AMD EPYC).", "pydefect, image-charge correction: 1 s on 4 vCPUs (Intel Xeon).", "HSE06 ΔSCF core-level binding energy from a ground state and a spin-polarised core-hole run, 7 runs (88 atoms, 3 k-points): 22 to 28 min each on 32 vCPUs (AMD EPYC), summing to 2.8 h.", "r²SCAN single point (44 atoms, 6 k-points): 15 s on 4 vCPUs (AMD EPYC).", "r²SCAN ΔSCF core-level binding energy from a ground state and a spin-polarised core-hole run, 7 runs (88 atoms, 3 k-points): 73 s to 1.8 min each on 16 vCPUs (AMD EPYC), summing to 9.6 min.", "Together these used 92 vCPU-hours."]}}